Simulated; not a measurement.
{"film": "amorphous In–Ga–Zn oxide (In:Ga:Zn = 1:3:2)", "defect": "one added H", "method": "Plane-wave PAW DFT in VASP 6.6.1, with the potentials In_d, Ga_d_GW, Zn, O and H, at 450 eV, in a periodic amorphous cell of about 72 metal atoms, made self-consistent at the one k-point (¼, ¼, ¼). Each run begins with a rough one in PBEsol, which in a charged cell gives a BRMIX warning, as it starts from neutral atoms. Every run is a single point at a structure that r²SCAN relaxed in our DFT code, in a cell that a learned potential had quenched. A defect's structure is a minimum from a search about one site. It needn't be the lowest there, nor its charge the stable one. The cell has one defect for about 100 O, and a uniform background cancels any charge. Its O are matched to the perfect film's by the least movement, which also names any vacant site, and a distance from the defect is from the nearest of that site and its H. r²SCAN and LAK are meta-GGAs, and HSE06 is a screened hybrid. A shift is a core electron's binding energy, as XPS sees it, less its element's mean in the perfect cell. An initial-state shift has no hole, and is that of the depth of r²SCAN's 1s level, for the metals too. A shift with the hole comes from the cost in total energy of taking an electron from one atom's O 1s, In 3d, Ga 2p or Zn 2p shell and out of the cell, while the valence electrons relax, without spin, and the atoms and the other core electrons are held. That cost less the 1s level's depth is set against its mean over eight O, or two atoms of that metal, drawn at random from the perfect cell, and the difference is added to the initial-state shift. A defect's cell is aligned with the perfect one on the levels of the half of the atoms that lie furthest from the defect. The atoms described are any hydroxyl's O, the nearest metal to any H on metal and, where electrons are trapped, the nearby metal or pair of metals whose spheres gain most s electrons in r²SCAN. Beside an H, those must also match the metals that hold the electrons in our DFT code. If that leaves no O or no metal, the most changed one is added, which is that within 4 Å whose 1s level the defect moves most, up or down. In, Ga and Zn count as bonded to O within 2.65, 2.35 and 2.5 Å, and to H within 2.45, 2.2 and 2.25, and H to O within 1.3.", "film's_making": "The film is modelled by 8 cubic, periodic and stoichiometric cells of 168 atoms, with no surface and no hydrogen of their own. A learned potential cooled each from a melt, at 10 K/ps from 1,900 to 700 K, at no pressure. r²SCAN relaxed the cells to zero pressure, though a cube keeps a shear stress of about 1 GPa, and aged them: it put a vacancy (neutral, and +2) or a proton at each O, or a hydride beside each metal atom, relaxed, undid that and relaxed again, and kept any form that was over 0.04 eV lower with no O–O or metal–metal bond. A wider search can still find lower ones. A sputtered or ALD film isn't made so, and its structure may differ.", "known_errors": "An initial-state shift can have the wrong sign beside a defect: in our first 450 or so defects, r²SCAN's hole added 0.4 to 1.0 eV at a hydroxyl, and took 0.3 to 1.0 eV from a metal with trapped electrons, 0.2 ± 0.1 from a hydride's metal and 0.1 ± 0.2 from an O beside a vacancy. Beside a charged defect that was alone, with no free carriers, the shifts would be roughly 0.2 eV higher for each positive charge and lower for each negative one, which can be 100% of them, and that isn't added. The few drawn atoms leave the zero of the shifts with a hole unsure by about 0.04 eV, or 8% of a shift of 0.5 eV. In five defects' cells, a cutoff of 600 eV or four k-points moved r²SCAN's shifts by at most 0.01 eV, or 2% of their mean size. Between gases, such shifts were within about 5% of those of PySCF with all electrons, though each metal had only two or three gases. No larger cell was tried, and no second code has repeated a film.", "lab_check": "Against hydroxyls' measured O 1s shifts in eight crystalline hydroxides and oxyhydroxides, r²SCAN's were 14% (0.16 eV) off on average, mostly too small, which passes our bar of 25%. LAK's and HSE06's were 12% off. In amorphous InGaZnO₄, ZnGa₂O₄ and ZnAl₂O₄, seven separations of O 1s from a metal's line, less the same in that metal's own oxide, were 92% (0.23 eV) off in r²SCAN, which misses that bar, though the sources themselves scatter by 0.1 to 0.3 eV. The shifts of metal–metal bonds in GaSe and InSe had the right sign and were 33% too small, but are too few for a test. No shift at a vacancy or a hydride was checked.", "series": "XPS shifts: added H atoms in amorphous In–Ga–Zn oxide (In:Ga:Zn = 1:3:2)", "cell": {"name": "cell 8, site 108", "atoms_with_no_defect": "In12 Ga36 Zn24 O96", "side_Å": 12.84, "film's_density_g/cm³": 5.48}, "charge": "−1", "hydrogen_is": "H on metal", "atoms_within_4_Å_of_the_defect_or_described_below,_by_their_numbers_in_this_cell,_xyz_in_Å": "H 168: 0.00 0.00 0.00; Zn 60: 1.34 0.80 0.11; Ga 13: 0.04 -1.35 -1.37; O 100: -0.21 -2.32 0.16; O 106: -1.92 1.50 0.46; O 152: 1.45 0.04 2.20; O 161: 1.37 -0.44 -2.22; O 105: -1.66 -0.64 -1.95; Ga 29: -2.59 0.13 -0.55; Zn 57: 0.53 -1.82 1.88; O 150: 0.90 2.64 -0.73; O 82: -3.10 -0.85 0.97; O 108: 3.23 0.94 -0.39; Zn 53: -2.54 0.96 2.32; Ga 46: 0.73 1.42 3.27; Zn 59: 3.21 -0.57 -1.76; Ga 31: -0.13 3.03 -2.25; Zn 51: 0.35 3.67 0.88; O 90: 0.08 -3.00 -2.44; Zn 55: -1.71 -3.49 -0.14; O 120: -0.19 1.74 -3.58; O 148: -1.08 1.40 3.58; O 126: 1.34 2.92 2.38", "about_this_form": ["This form came from a search for H on metal, which usually isn't the lowest at this charge: in r²SCAN a hydroxyl beside a metal–metal bond is often lower."], "atoms": [{"line": "O 1s of atom 161", "is": "the most changed O within 4 Å", "neighbours_(and_how_many_O_each_metal_has)": "Ga at 1.82 Å (4 O), Zn at 1.91 Å (4 O), Zn at 1.94 Å (4 O)", "from_the_defect_Å": 2.64, "in_the_perfect_film": "Ga at 1.81 Å (4 O), Zn at 1.99 Å (4 O), Zn at 2.14 Å (4 O), Zn at 2.17 Å (4 O)", "moved_from_there_Å": 0.5, "initial-state_shift_in_r²SCAN_eV": -0.76, "of_which_the_change_from_the_perfect_film_eV": -1.01, "shift_with_the_hole_eV": {"r²SCAN": -0.79, "LAK": -0.81, "HSE06": -0.83}}, {"line": "Zn 2p of atom 60", "is": "the nearest metal to an H on metal", "neighbours": "O at 1.96, 2.07 and 2.23 Å; H at 1.56 Å; nearest metal Zn at 2.79 Å", "from_the_defect_Å": 1.56, "in_the_perfect_film": "O at 1.99, 2.00, 2.04 and 2.14 Å; nearest metal Zn at 2.76 Å", "moved_from_there_Å": 0.08, "initial-state_shift_in_r²SCAN_eV": 0.55, "of_which_the_change_from_the_perfect_film_eV": -0.11, "shift_with_the_hole_eV": {"r²SCAN": 0.18, "LAK": 0.17, "HSE06": 0.13}}], "other_atoms_within_4_Å": {"columns": "the atom (and its neighbours), its distance from the defect in Å, its initial-state shift in r²SCAN, and the change in that from the perfect film, in eV", "rows": ["Ga 13 (4 O and 1 H, was 4 O) 1.92 -0.32 -0.32", "O 100 (GaZn2) 2.34 -0.71 -0.52", "O 106 (Ga2Zn) 2.48 -0.33 -0.19", "O 152 (Ga2Zn2) 2.64 0.39 -0.59", "O 105 (InGa2) 2.64 0.34 -0.16", "Ga 29 (4 O) 2.65 -0.07 -0.12", "Zn 57 (4 O) 2.67 -0.25 -0.17", "O 150 (GaZn3) 2.88 0.13 -0.23", "O 82 (In2GaZn) 3.36 -0.29 -0.10", "O 108 (GaZn3) 3.38 -0.02 0.15", "Zn 53 (5 O) 3.57 -0.33 0.00", "Ga 46 (4 O) 3.64 -0.28 -0.19", "Zn 59 (4 O) 3.70 -0.35 -0.33", "Ga 31 (4 O) 3.78 -0.31 -0.07", "Zn 51 (4 O) 3.79 -0.17 -0.04", "O 90 (Ga3) 3.86 0.20 -0.53", "Zn 55 (4 O) 3.89 -0.17 -0.20", "O 120 (InGaZn) 3.98 -0.27 -0.12", "O 148 (Ga2Zn) 3.99 0.21 -0.09", "O 126 (Ga2Zn) 4.00 -0.01 -0.04"]}, "initial-state_shifts_in_r²SCAN_of_the_cell's_96_O": {"mean_change_from_the_perfect_film_of_the_12_within_4_Å_eV": -0.29, "greatest_eV": {"here": 0.94, "at_the_same_sites_in_the_perfect_film": 1.01}, "number_over_+0.8_eV": {"here": 1, "at_the_same_sites_in_the_perfect_film": 2}}, "rough_addition_to_the_shifts_beside_the_defect_if_it_were_alone,_with_no_background_or_free_carriers,_as_a_point_charge_in_the_film's_calculated_static_permittivity_eV": -0.23, "mean_seconds_for_one_hole_on_16_vCPUs,_with_the_last_two_starting_from_r²SCAN's_orbitals": {"the start in PBEsol": 254, "r²SCAN": 488, "LAK": 467, "HSE06": 3115}, "run_times": ["r²SCAN ground state, with core levels and field gradients, in VASP, 2 runs (168 to 169 atoms): 631 to 898 s each on 16 vCPUs (Intel Xeon).", "single points with a core hole in r²SCAN, then LAK, then HSE06, in VASP, 2 runs (169 atoms): 3,777 to 4,874 s each on 16 vCPUs (AMD EPYC, Intel Xeon).", "LAK ground state, with core levels and field gradients, in VASP (169 atoms): 1,002 s on 16 vCPUs (AMD EPYC).", "HSE06 ground state, with core levels and field gradients, in VASP (169 atoms): 2,938 s on 16 vCPUs (Intel Xeon)."]}